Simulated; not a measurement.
{"formula": "YCuAl2", "space_group": "Cmcm", "property": "plasma frequency and Fermi velocity", "method": {"name": "r²SCAN", "program": "The DFT code and BoltzTraP2 26.3.1", "known_error": "In our tests on 28 metals, its plasma frequencies missed the measured ones by 13% in the median and were mostly too high, most of all in the magnets Fe and FeSn, at 1.7 and 2.6 times the measured."}, "notes": ["BoltzTraP2 interpolated the bands from 1629 irreducible k-points. The sums over the Fermi surface are at 300 K, without spin–orbit coupling. The plasma frequency is Drude's, unscreened. All electrons are taken to have one mean free path λ, which isn't calculated. Correlations that make electrons heavier are left out."], "caution": "The crystal's structure or ground state is in some doubt; see the notes after the results.", "structure": {"cell": {"a": 4.035, "b": 17.857, "c": 4.197}, "sites": [["Y", "4c", 0, 0.1086, 0.25], ["Cu", "4c", 0, 0.3277, 0.25], ["Al", "4c", 0, 0.461, 0.25], ["Al", "4c", 0, 0.7493, 0.25]], "relaxed_in": "r²SCAN", "starting_structure": "a calculated one from the Alexandria database"}, "values": {"plasma_frequency_eV": 5.22, "rms_fermi_velocity_1e5_m_per_s": 6.39, "resistivity_times_mean_free_path_1e-16_ohm_m2": 12.0, "lowest_plasma_frequency_eV": 4.34, "highest_plasma_frequency_eV": 5.89, "resistivity_times_mean_free_path_along_best_axis_1e-16_ohm_m2": 9.32, "resistivity_times_mean_free_path_along_worst_axis_1e-16_ohm_m2": 17.3}, "ground_state": {"method": "r²SCAN", "program": "dft", "energy_above_hull_meV_per_atom": 27, "magnetic_order": "none"}, "notes_on_the_results": {"notes": ["The plasma frequency is 5.89 eV along a, 5.32 along c and 4.34 along b, with a root mean square of 5.22. On their own k-mesh, these sums have 0.48 states per eV and atom at the Fermi level.", "The resistivity times λ is 9.32 × 10⁻¹⁶ Ω m² along a, 11.8 along c and 17.3 along b, with a harmonic mean of 12.0.", "The remaining notes are on the crystal's structure and ground state.", "Another structure of this formula, one from Alexandria in space group R-3m, lies 8 meV per atom below the crystal."]}, "run_times": {"this_property": ["r²SCAN single point with band energies (8 atoms, 320 k-points, bands at 108 k-points): 17 s on 4 vCPUs (AMD EPYC).", "r²SCAN single point with band energies, 6 runs (8 atoms, 320 k-points): from 5 s (bands at 320 k-points) to 13 s (bands at 1,629 k-points) on 16 vCPUs (AMD EPYC), summing to 52 s.", "BoltzTraP2, band interpolation and Boltzmann transport, 4 runs (8 atoms, 6 bands): from 7 s (108 irreducible k-points) to 23 s (1,629 irreducible k-points) on 4 vCPUs, summing to 49 s.", "Together these used 18 vCPU-minutes."]}}